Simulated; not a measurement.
{"formula": "Am2O2Cl", "space_group": "P-3m1", "property": "electric field gradients and quadrupole couplings", "method": {"name": "r²SCAN", "program": "dft", "known_error": "In our tests on 74 crystals, none a known magnet or with a U, 83 quadrupole couplings lay typically 10% from the measured ones, but small ones can be far off, and in four salts with nearly degenerate d orbitals Fe's Mössbauer splittings were mostly 1.6 to 3 times too large."}, "notes": ["The gradients are for atoms at rest. Vzz is the tensor's principal value of largest size. A coupling is the size of eQVzz/h, for the isotope's tabulated quadrupole moment Q (Stone, IAEA, INDC(NDS)-0833, 2021).", "Spin–orbit coupling is left out, which can move the gradients at and beside Am. In our tests it moved some heavy elements' by next to nothing, and Bi's in Bi₂Se₃ by over half.", "The gradients are those of the magnetic state, whose order, uneven filling of the orbitals or slight distortion can give a site a gradient or an asymmetry that the structure's symmetry forbids. Where it makes a site's atoms differ, the largest is given. An NQR line leaves out the hyperfine field of that order, which would split it.", "The remaining notes are on the crystal's structure and ground state.", "Nearly all the compounds of Am from which the hull is built are copies of like elements' compounds, so a missing competing phase is likelier than usual.", "A partly filled 5f shell has several states in r²SCAN, and a calculation can end in one that is up to 0.1 eV per atom above the lowest, with another gap and another ranking of the magnetic orders. In our tests, r²SCAN's volumes for metals with moments on americium ran from 4 to 15% too large. In our tests against measurement, r²SCAN bound trivalent americium too weakly, by about 0.8 eV for each Am atom, and tetravalent by 0.4. So it can make americium divalent where it really isn't.", "The ground state's moments on americium are the spins alone, without the orbital moments that spin–orbit coupling brings. In trivalent americium, the usual kind, the orbital moment cancels the spin, so americium may really have no moment.", "DFT can miss strong correlation in the 5f bands of americium, so the real states at the Fermi level may be quite different.", "Without a U, r²SCAN can turn an insulating oxide or halide with moments into a metal.", "r²SCAN can give a metal moments that are too large, or that the real one lacks, and can choose the wrong order."], "caution": "Some of these results are doubtful; see the notes after them.", "values": {"sites": {"Am": {"Vzz_1e21_V_per_m2": null}, "O": {"Vzz_1e21_V_per_m2": 0.1, "asymmetry": 0.0, "isotope": "17O", "quadrupole_coupling_size_MHz": 0.059, "highest_NQR_line_MHz": 0.018}, "Cl": {"Vzz_1e21_V_per_m2": 2.01, "asymmetry": 0.0, "Vzz_axis": "along c", "isotope": "35Cl", "quadrupole_coupling_size_MHz": 3.97, "highest_NQR_line_MHz": 1.98}}}, "structure": {"cell": {"a": 3.961, "c": 7.168}, "sites": [["Am", "2d", "1/3", "2/3", 0.3009], ["O", "2d", "1/3", "2/3", 0.6279], ["Cl", "1a", 0, 0, 0]], "relaxed_in": "r²SCAN", "starting_structure": "a guess, made by putting other elements into another crystal's structure, with its cell estimated from like compounds, by learned potentials and a fit to DFT's volumes"}, "ground_state": {"method": "r²SCAN", "program": "dft", "energy_above_hull_meV_per_atom": 0, "magnetic_order": "ferromagnetic", "kind_of_order_is_decided_in_this_method": false}, "notes_on_the_results": {"notes": ["In 10²¹ V/m², Vzz comes out as +22.0 (asymmetry 0.00) at Am. That isn't given as a value, since the f shell may be partly filled, and this calculation can't be relied on for which of its orbitals are filled.", "By Löwdin's projections, Cl's p orbital along the axis of Vzz holds 1.76 electrons, and the two across it 1.81 each on average. These counts move charge from anions to cations, so they compare only between sites with like neighbours, and to about 0.03 electron. In our tests an imbalance of under 0.2 electron followed the gradient poorly.", "At O, a coarser mesh of k-points may change the gradient by up to a quarter, or by 0.04 × 10²¹ V/m² where it is small.", "The remaining notes are on the crystal's structure and ground state.", "The magnetic order is undecided, since the lowest states are too close to rank with confidence."]}, "run_times": {"this_property": ["r²SCAN single point with electric field gradients, 2 runs (5 atoms, spin-polarised): 37 s (2,304 k-points) and 58 s (4,356 k-points) on 16 vCPUs (Intel Xeon).", "r²SCAN single point (5 atoms, 1,536 k-points, spin-polarised): 2.2 min on 4 vCPUs (Intel Xeon).", "Together these used 34 vCPU-minutes."]}}